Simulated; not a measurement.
{"formula": "Sc2Mn3Rh", "space_group": "P6_3/mmc", "property": "magnetic ordering temperature, exchange couplings and magnons", "method": {"name": "r²SCAN linear response, with a classical Monte Carlo", "program": "The DFT code and UppASD 6.0.2"}, "notes": ["The spins are turned slightly, with all the electrons free to relax, and the energy is mapped on E = −Σ J e·e over pairs of unit vectors, so a positive J favours parallel spins.", "The model leaves out anisotropy, which can hold a collinear order against a small gain.", "The Curie–Weiss temperature is much rougher than an ordering temperature, and can have the wrong sign where couplings compete.", "A coupling's neighbours are the number of such pairs that an atom of its first site has, on average.", "The remaining notes are on the crystal's structure and ground state.", "r²SCAN can give a metal moments that are too large, or that the real one lacks, and can choose the wrong order.", "r²SCAN's large moments on Mn made several metals' volumes over 5% too large in our tests."], "caution": "Some of these results are doubtful; see the notes after them.", "structure": {"cell": {"a": 5.165, "c": 8.587}, "sites": [["Sc", "4f", "1/3", "2/3", 0.0623], ["Mn", "6h", 0.8316, 0.6632, 0.25], ["Rh", "2a", 0, 0, 0]], "relaxed_in": "r²SCAN", "starting_structure": "a calculated one from the Alexandria database"}, "values": {"curie_temperature_K": null, "mean_field_temperature_K": null, "curie_weiss_temperature_K": -911, "model_keeps_the_order": false, "magnon_bandwidth_meV": null, "mean_spins_with_what_they_induce_μB": {"Mn": 2.86}, "chief_couplings": [{"pair": "Mn–Mn", "distance_Å": 2.56, "neighbours": 1.33, "spins": "opposed", "J_meV": -117.5}, {"pair": "Mn–Mn", "distance_Å": 2.56, "neighbours": 0.667, "spins": "parallel", "J_meV": 10.9}, {"pair": "Mn–Mn", "distance_Å": 2.61, "neighbours": 1.33, "spins": "opposed", "J_meV": -56.7}, {"pair": "Mn–Mn", "distance_Å": 2.61, "neighbours": 0.667, "spins": "parallel", "J_meV": 7.2}, {"pair": "Mn–Mn", "distance_Å": 4.47, "neighbours": 1.33, "spins": "parallel", "J_meV": 12.4}, {"pair": "Mn–Mn", "distance_Å": 4.47, "neighbours": 2.67, "spins": "opposed", "J_meV": 8.3}, {"pair": "Mn–Mn", "distance_Å": 4.55, "neighbours": 1.33, "spins": "parallel", "J_meV": 19.1}, {"pair": "Mn–Mn", "distance_Å": 4.55, "neighbours": 2.67, "spins": "opposed", "J_meV": -4.9}, {"pair": "Mn–Mn", "distance_Å": 5.17, "neighbours": 0.667, "spins": "parallel", "J_meV": 9.0}, {"pair": "Mn–Mn", "distance_Å": 5.17, "neighbours": 2.67, "spins": "parallel", "J_meV": -5.1}, {"pair": "Mn–Mn", "distance_Å": 5.17, "neighbours": 2.67, "spins": "parallel", "J_meV": -0.5}, {"pair": "Mn–Mn", "distance_Å": 5.22, "neighbours": 1.33, "spins": "parallel", "J_meV": -13.7}, {"pair": "Mn–Mn", "distance_Å": 5.22, "neighbours": 1.33, "spins": "parallel", "J_meV": -4.6}, {"pair": "Mn–Mn", "distance_Å": 5.22, "neighbours": 1.33, "spins": "parallel", "J_meV": 0.7}, {"pair": "Mn–Mn", "distance_Å": 5.25, "neighbours": 0.667, "spins": "parallel", "J_meV": -19.5}, {"pair": "Mn–Mn", "distance_Å": 5.25, "neighbours": 1.33, "spins": "parallel", "J_meV": 0.1}]}, "ground_state": {"method": "r²SCAN", "program": "dft", "energy_above_hull_meV_per_atom": 45, "magnetic_order": "ferrimagnetic"}, "notes_on_the_results": {"notes": ["In this calculation it is a metal. The moment on Sc (0.33 μB) counts as induced, and not as a spin. Induced moments are by Hirshfeld's partitioning.", "All of one atom's couplings add up to: Mn +252 meV. In such a sum each counts as positive where it favours this order. The model fades them out between 12 and 24 Å, and each sum is of the faded ones, though the chief couplings are given whole. Pairs that the crystal's symmetry relates have different couplings in this order, which no Heisenberg model on a rigid lattice would give. One cause may be that the order strains the cell, so that the pairs' lengths differ from those listed by up to 0.14 Å. The couplings are therefore averaged for all but the magnons, and then add up to: Mn +18.0 meV. In the model, parallel spins lie 127 meV per spin above this order, with the structure held.", "Cooled in UppASD, the model ends in a spiral or canted state, 70 meV per spin below this order. That gain is 88.7% of the cooled state's energy. In that state the Mn–Mn pairs at 2.56 Å that are parallel in this order have a mean cosine of −0.57, and the Mn–Mn pairs at 2.56 Å that are opposed in this order have a mean cosine of −0.46.", "In a classical Monte Carlo (UppASD) the cooled state orders at 200 K, against 616 K in mean field. Since that state isn't the collinear order that was calculated, neither of its temperatures is given as a value. Couplings from small turns may not hold so far from the calculated order, so they suggest only that turning some spins would lower it. In a ferrimagnet the Curie–Weiss temperature describes only the susceptibility far above the transition, and says little about the transition itself.", "The response is on a k-mesh of 500 points, with a smearing of 0.1 eV.", "A metal's distant couplings converge slowly. In our test on 142 metals of up to 16 atoms, by the force theorem, a k-mesh 1.5 times as fine, with the couplings faded out by 36 Å, changed the mean-field temperature by a median 1%. It changed those stiffnesses and magnon speeds that we would give as values by a median 3%, and one in ten by over 14%, and it reversed the order's stability against small turns in 9 of the metals.", "The remaining notes are on the crystal's structure and ground state.", "A non-collinear magnetic order, of which none was calculated, is likely to be lower.", "In its magnetic order, a distortion strains the crystal by up to 2.8% and shifts atoms by up to 0.02 Å, which is averaged out in the structure that is given."]}, "run_times": {"this_property": ["r²SCAN single point (12 atoms, 96 k-points, spin-polarised, light settings): 15 s on 4 vCPUs (Intel Xeon).", "r²SCAN single point with exchange couplings (12 atoms, 500 k-points, spin-polarised): 31 min on 16 vCPUs (Intel Xeon).", "UppASD, classical Heisenberg Monte Carlo temperature scan with the model's ground state and spin waves (6 spins and 5,268 couplings per cell, supercells of some thousands of spins): 17 min on 4 vCPUs (AMD EPYC).", "Together these used 9.5 vCPU-hours."]}}